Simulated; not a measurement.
{"formula": "Co3Rh2", "space_group": "Immm", "property": "magnetic ground state among collinear orders", "method": {"name": "r²SCAN", "program": "dft", "known_error": "On metals of V to Ni other than oxides and halides in our tests, it told rightly whether a magnet has a net moment or is an antiferromagnet in 82 of 96, made strong magnets' net moments 14% too large on average, and gave moments to 13 of 22 that have no magnetic order. Its competing phases and elements may have used any of our builds. Put on one zero, their energies agreed within 0.13 meV per atom in nine of ten, but about one magnetic run in fifty ended in another state."}, "notes": ["The moments are spins alone, and a site's is that within a sphere whose radius is about 0.4 of its atom's shortest bond.", "A label such as Co1 counts that element's sites, in the structure's order.", "Moments that are too large can reverse the polarisation's sign, as they do in iron.", "r²SCAN puts the magnetic metals Cr, Fe and Co too low in energy beside many of their compounds, so one that has been made can seem unstable, most of all where that element is among its competing phases.", "In our tests r²SCAN made most magnetic metals' net moments too large, a few by over half. A weak moment can be several times too large, and even a large one may not be real."], "caution": "Some of these results are doubtful; see the notes after them.", "values": {"magnetic_order": "ferromagnetic", "kind_of_order_is_decided_in_this_method": true, "net_moment_μB_per_formula_unit": 7.9, "magnetisation_T": 1.49, "site_moments_μB": {"Co1": 2.2, "Co2": 2.14, "Rh": 0.91}, "spin_polarisation_at_fermi_level_percent": -51, "list_of_orders": [{"order": "parallel spins", "energy_meV_per_magnetic_atom": 0}, {"order": "spins opposed in none of the Co2–Co2 pairs at 2.54 Å, all of the Co1–Rh pairs at 2.60 Å and none of the Rh–Rh pairs at 2.73 Å (0.4 μB on Rh)", "energy_meV_per_magnetic_atom": 141}, {"order": "spins opposed in none of the Co2–Co2 pairs at 2.54 Å, all of the Co1–Rh pairs at 2.60 Å and none of the Rh–Rh pairs at 2.73 Å (0.3 μB on Rh)", "energy_meV_per_magnetic_atom": 148}, {"order": "spins opposed in all of the Co2–Co2 pairs at 2.54 Å, none of the Co1–Rh pairs at 2.60 Å and none of the Rh–Rh pairs at 2.73 Å", "energy_meV_per_magnetic_atom": 202}]}, "structure": {"cell": {"a": 2.66, "b": 3.534, "c": 13.174}, "sites": [["Co", "2a", 0, 0, 0], ["Co", "4i", 0, 0, 0.2027], ["Rh", "4i", 0, 0, 0.3962]], "relaxed_in": "r²SCAN", "starting_structure": "a calculated one from the Alexandria database"}, "ground_state": {"method": "r²SCAN", "program": "dft", "energy_above_hull_meV_per_atom": 44}, "notes_on_the_results": {"notes": ["By their coarse meshes of k-points, the list's energies can be several meV off.", "The polarisation is averaged over about 0.1 eV, and is negative since it favours the minority spin.", "This is the lowest state found from 23 collinear starts. The list's distances and energies, per Co, are from rougher runs with fewer k-points, on the structure relaxed from parallel spins. With the two compared states relaxed and with the full k-points, the best other state lies 135 meV per Co higher. The list leaves out further states, from +170 up.", "The ground state leaves out spin–orbit coupling, which is strong on Rh, and can change or remove the moments, and with them the order and any gap."]}}